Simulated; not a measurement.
{"formula": "KCeAgTe4", "space_group": "Pmmn", "property": "magnetic ground state among collinear orders", "method": {"name": "r²SCAN+rVV10", "program": "dft", "known_error": "On compounds of Ce, Yb and the actinides in our tests, it told rightly whether a magnet has a net moment or is an antiferromagnet in 29 of 41, and gave moments to 30 of 43 that have no magnetic order. Its competing phases and elements may have used any of our builds. Put on one zero, their energies agreed within 0.13 meV per atom in nine of ten, but about one magnetic run in fifty ended in another state."}, "notes": ["The moments are spins alone, and a site's is that within a sphere whose radius is about 0.4 of its atom's shortest bond.", "r²SCAN leaves the 4f electron of trivalent Ce at the Fermi level, which can make an insulator a metal. A partly filled 4f shell has several states in r²SCAN, and a calculation can end in one that is up to 0.1 eV per atom above the lowest.", "r²SCAN+rVV10 can give a metal moments that are too large, or that the real one lacks, and can choose the wrong order.", "The moment on Ce is the spin alone, without the orbital moment, which opposes the spin and is usually larger."], "caution": "Some of these results are doubtful; see the notes after them.", "structure": {"origin_choice": 2, "cell": {"a": 4.436, "b": 4.491, "c": 21.491}, "sites": [["K", "2a", 0.25, 0.25, 0.1497], ["Ag", "2b", 0.25, 0.75, 0.9996], ["Ce", "2a", 0.25, 0.25, 0.5968], ["Te", "2a", 0.25, 0.25, 0.4442], ["Te", "2a", 0.25, 0.25, 0.9172], ["Te", "2b", 0.25, 0.75, 0.2862], ["Te", "2b", 0.25, 0.75, 0.7132]], "relaxed_in": "r²SCAN+rVV10", "starting_structure": "a calculated one from the Alexandria database"}, "values": {"magnetic_order": "antiferromagnetic", "kind_of_order_is_decided_in_this_method": false, "net_moment_μB_per_formula_unit": 0.0, "site_moments_μB": {"Ce": [0.98, -0.98]}, "with_spin_orbit": {"sizes_of_spin_moments_μB": {"Ce": 0.95}}, "without_it_on_the_same_k_points": {"sizes_of_spin_moments_μB": {"Ce": 0.91}}, "list_of_orders": [{"order": "the ground state's order (spins opposed in none of the Ce–Ce pairs at 4.46 Å, all at 5.23 Å, none at 6.31 Å and none at 17.60 Å)", "energy_meV_per_magnetic_atom": -118}, {"order": "spins opposed in none of the Ce–Ce pairs at 4.46 Å, none at 5.23 Å, none at 6.31 Å and all at 17.60 Å", "energy_meV_per_magnetic_atom": -117}, {"order": "spins opposed in none of the Ce–Ce pairs at 4.46 Å, all at 5.23 Å, none at 6.31 Å and all at 17.60 Å", "energy_meV_per_magnetic_atom": -0.7}, {"order": "parallel spins", "energy_meV_per_magnetic_atom": 0}, {"order": "spins opposed in half of the Ce–Ce pairs at 4.46 Å, half at 5.23 Å, all at 6.31 Å and half at 17.60 Å", "energy_meV_per_magnetic_atom": 2.4}]}, "ground_state": {"method": "r²SCAN+rVV10", "program": "dft", "energy_above_hull_meV_per_atom": 0}, "notes_on_the_results": {"notes": ["The values with spin–orbit coupling rest on a further run, with no atom moved and the spins started along c. All the others leave it out. A small change in Ce's spin doesn't show that the coupling matters little. ", "By their coarse meshes of k-points, the list's energies can be several meV off.", "The crystal's structure is within 0.1 Å of space group P4/nmm.", "The crystal's relaxation began in space group Pmn2_1 with 14 atoms in the primitive cell, and ended within 0.03 Å of the higher symmetry of space group Pmmn.", "The magnetic order is undecided, since the states that were compared may fill their orbitals differently. The values are for the one that ends lowest. Spins are parallel out to 4.49 Å, and opposed in all of the Ce–Ce pairs at 5.22 Å and in none at 6.31 Å. The spins form (001) layers 4.2 to 17.3 Å apart, two up and two down. The pairs that Te bridges at over 140° are Ce–Te–Ce at 6.31 Å (149°), all parallel.", "This is the lowest state found from seven collinear starts. The list's distances and energies, per Ce, are from rougher runs with fewer k-points, on the structure relaxed from parallel spins. With the two compared states relaxed and with the full k-points, this state lies 98 meV per Ce below parallel spins. The list leaves out further states, from +23 up.", "In our runs on such 4f spins, the parallel order and the best opposed one mostly lie within a few meV, so a difference this large probably comes from another filling of the 4f orbitals. So the order is in doubt.", "Spin–orbit coupling takes the ground state's density of states at the Fermi level from 0.32 to 0.17 per eV per atom."]}}